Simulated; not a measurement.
{"formula": "MgScGaS4", "space_group": "Pnma", "property": "relaxed structure and formation energy", "method": {"name": "r²SCAN", "program": "dft", "known_error": "On compounds other than oxides and halides in our tests, it missed measured formation enthalpies by 0.06 eV per atom and volumes by 1.6% on average. Its competing phases and elements may have used any of our builds. Put on one zero, their energies agreed within 0.13 meV per atom in nine of ten, but about one magnetic run in fifty ended in another state."}, "notes": ["A learned potential took the relaxation's first steps, and DFT finished it. No distortion of lower symmetry was looked for, except any that an order of spins or orbitals brings, so the crystal may be unstable against one.", "The hull is built from a list of measured and predicted phases of these elements, in the same method. Most of those were relaxed by a learned potential and then loosely by DFT, which in a few left the potential's cell as it was.", "In our tests the cohesive energies of 22 transition metals missed by 0.4 eV per atom on average, and a compound carries its elements' errors in proportion.", "A label such as S1 counts that element's sites, in the structure's order.", "Our list of phases has no other structure of this formula, so none was compared.", "The gap in r²SCAN is typically 20 to 30% too narrow, by our tests."], "structure": {"cell": {"a": 12.864, "b": 7.454, "c": 6.085}, "sites": [["Mg", "4c", 0.234, 0.25, 0.4941], ["Sc", "4a", 0, 0, 0], ["Ga", "4c", 0.4098, 0.25, 0.9093], ["S", "4c", 0.0731, 0.25, 0.7494], ["S", "4c", 0.4095, 0.25, 0.2781], ["S", "8d", 0.1657, 0.5101, 0.2437]], "relaxed_in": "r²SCAN", "before_relaxation": {"source": "a calculated one from the Open Quantum Materials Database", "space_group": "Pnma", "cell": {"a": 12.897, "b": 7.454, "c": 6.111}, "sites": [["Mg", "4c", 0.2341, 0.25, 0.4964], ["Sc", "4a", 0, 0, 0], ["Ga", "4c", 0.4096, 0.25, 0.9098], ["S", "4c", 0.0737, 0.25, 0.7504], ["S", "4c", 0.4086, 0.25, 0.2801], ["S", "8d", 0.1661, 0.5084, 0.2427]]}}, "values": {"formation_energy_eV_per_atom": -1.575, "energy_above_hull_meV_per_atom": 0, "cohesive_energy_eV_per_atom": 4.49, "band_gap_eV": 2.15, "gap_is_direct": false, "least_direct_gap_eV": 2.22, "density_g_per_cm3": 3.04, "volume_Å3_per_atom": 20.84, "magnetic_order": "none", "dimensions_of_bonding": 3, "is_polar": false, "nearest_neighbours_Å": {"Ga–S": 2.24, "Sc–S": 2.58, "Mg–S": 2.59}, "neighbours": {"Mg": "6 S at 2.59 to 2.68 Å [MgS₆ octahedron, angles 82 to 96°]", "Sc": "6 S (2 at 2.58, 2 at 2.59 and 2 at 2.60 Å) [ScS₆ octahedron, angles 85 to 95°]", "Ga": "4 S (1 at 2.24, 2 at 2.27 and 1 at 2.31 Å) [GaS₄ tetrahedron, angles 102 to 116°]", "S1": "1 Ga at 2.31 Å, 2 Sc at 2.59 Å and 1 Mg at 2.59 Å", "S2": "1 Ga at 2.24 Å, 2 Sc at 2.58 Å and 1 Mg at 2.61 Å", "S3": "1 Ga at 2.27 Å, 1 Sc at 2.60 Å and 2 Mg at 2.62 and 2.68 Å"}, "shortest_distances_of_other_pairs_Å": {"Sc–Ga": 3.32, "Mg–Ga": 3.39, "Sc–Sc": 3.73, "Mg–Sc": 3.9}, "lowest_mixture_of_other_formulas": [{"formula": "MgGa2S4", "space_group": "C2/c", "share_of_atoms": 0.5, "formation_energy_eV_per_atom": -1.083, "structure_is_from": "the Materials Project"}, {"formula": "MgSc2S4", "space_group": "Fd-3m", "share_of_atoms": 0.5, "formation_energy_eV_per_atom": -2.062, "structure_is_from": "the Materials Project"}], "energy_above_that_mixture_meV_per_atom": -2}, "notes_on_the_results": {"notes": ["Through its 6 S, Mg shares edges with 2 Sc and 1 Ga, and corners with 4 Mg (Mg–S–Mg 132°), 4 Sc and 4 Ga. Through its 6 S, Sc shares edges with 2 Mg, 2 Sc and 2 Ga, and corners with 4 Mg and 2 Ga. Through its 4 S, Ga shares edges with 1 Mg and 2 Sc, and corners with 4 Mg and 2 Sc.", "The formation energy is relative to hcp Mg, hcp Sc (ferromagnetic in r²SCAN, unlike the real metal; the moments lower that metal by about 40 meV per Sc atom), α-Ga and orthorhombic S₈.", "The relaxed crystal is itself among the listed phases, one from OQMD.", "No moments survive from a start with parallel spins.", "The band gap is indirect, from Γ to a point near k = (0.04, 0, 0.42). The least direct gap lies at Γ. Here k is in the reciprocal axes of the conventional cell."]}, "run_times": {"relaxation_and_ground_state": ["The learned potential PET-MAD, first guess at the structure, which DFT may not use (28 atoms): 12 s on 4 vCPUs (AMD EPYC).", "r²SCAN single point (28 atoms, 18 k-points, spin-polarised): 39 s on 4 vCPUs (AMD EPYC).", "r²SCAN single point (28 atoms, 90 k-points): 11 s on 16 vCPUs (AMD EPYC).", "r²SCAN relaxation (28 atoms, 18 k-points, 5 steps): 12 s on 16 vCPUs (AMD EPYC).", "r²SCAN single point with band energies, 4 runs (28 atoms, 18 k-points): from 6 s (bands at 17 k-points) to 20 s (bands at 59 k-points) on 16 vCPUs (AMD EPYC), summing to 43 s.", "Together these used 21 vCPU-minutes."]}}